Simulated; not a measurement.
{"molecule": "HfCl2", "what": "How hafnium dichloride ionises, takes up an electron and breaks into ions, in the gas", "formula": "Cl2Hf", "about": "Each species is calculated as one molecule in vacuum, in its lowest form found. Molecules are chosen to fill series, and some have never been made.", "series": ["The ions of MCl2, in the gas", "The ions of HfClX, in the gas", "The ions of HfX2, in the gas", "The ions of HfCpₙCl2, in the gas", "The ions of HfCp₂₋ₙClₙ, in the gas", "The ions of HfHₙCl2, in the gas", "The ions of HfH₂₋ₙClₙ, in the gas", "The ions of HfMe₂₋ₙClₙ, in the gas", "The ions of HfFₙCl2, in the gas", "The ions of HfF₂₋ₙClₙ, in the gas", "The ions of HfClₙ, in the gas", "The ions of HfCl2Brₙ, in the gas", "The ions of HfCl₂₋ₙBrₙ, in the gas", "The ions of HfCl₂₋ₙIₙ, in the gas", "The ions of HfCl2(NH2)ₙ, in the gas", "The ions of HfCl₂₋ₙ(NH2)ₙ, in the gas", "The ions of HfCl2(NMe2)ₙ, in the gas", "The ions of HfCl₂₋ₙ(NMe2)ₙ, in the gas", "The ions of HfCl2(OH)ₙ, in the gas", "The ions of HfCl₂₋ₙ(OH)ₙ, in the gas", "The ions of HfCl2(OMe)ₙ, in the gas", "The ions of HfCl₂₋ₙ(OMe)ₙ, in the gas", "The ions of HfCl₂₋ₙ(OEt)ₙ, in the gas", "Ions by the loss of Cl from MCl2, in the gas", "Ions by the loss of Cl from HfClX, in the gas", "Ions by the loss of X from HfClX, in the gas", "Ions by the loss of X from HfX2, in the gas", "Ions by the loss of Cl from HfCpₙCl2, in the gas", "Ions by the loss of Cl from HfHₙCl2, in the gas", "Ions by the loss of Cl from HfFₙCl2, in the gas", "Ions by the loss of Cl from HfClₙ, in the gas", "Ions by the loss of Cl from HfCl2Brₙ, in the gas", "Ions by the loss of Cl from HfCl2(NH2)ₙ, in the gas", "Ions by the loss of Cl from HfCl2(NMe2)ₙ, in the gas", "Ions by the loss of Cl from HfCl2(OH)ₙ, in the gas", "Ions by the loss of Cl from HfCl2(OMe)ₙ, in the gas"], "method": {"program": "PySCF 2.15.1, with density fitting. Our own code converges most of its orbitals, by direct minimisation, moves the atoms, and does some of its sums in a faster order.", "structures": "Relaxed in ωB97X-D3(BJ) and def2-TZVP (def2-SVP on C and H past 12 atoms), with core potentials beyond Kr, and with diffuse s and p functions for an anion. Differences of its forces gave the harmonic vibrations. Hirshfeld's charges and spins rest on spherical, spin-restricted Hartree–Fock atoms in their ground configurations, with fractional fillings.", "search": "A neutral's shapes, conformers and spins were searched with the learned potential OrbMol-v2, and then with DFT. Each ion was relaxed in its likely spins, first in def2-SVP, from the neutral's structure, from forms that the potential proposed and, with up to 8 atoms, from stretched and bent ones. It's the lowest form that any start reached, even if its bonds changed. Other isomers weren't searched for, and may lie lower.", "energies": "Differences of single points on those structures, with all electrons and scalar relativity (X2C), in x2c-TZVPPall with diffuse s, p and d functions (on H, x2c-TZVPall with a diffuse s). Each electronic state is the lowest found in ωB97X-D3(BJ), and the other methods start from it. Open shells are unrestricted, and so is a singlet where that was found to lower it. The main method is ωB97M-V, whose VV10 term is added after convergence, and B2GP-PLYP is a double hybrid. Each species has the spin that is lowest in ωB97M-V, unless all three other functionals put another lower. PBE0, and r²SCAN more so, tend to spread a hole or an extra electron too widely, which makes such ions too stable. An anion counts only if it holds its electron, in ωB97M-V and at its own structure, since the energy of one that doesn't depends on the basis.", "CCSD(T)": "On BHandHLYP's determinant of the same state, in x2c-QZVPPall with diffuse s to f functions (on H, x2c-TZVPPall with diffuse s and p). The empty orbitals are cut to the natural ones with fillings over about 10⁻⁴, and MP2 adds the rest. The valence is correlated, with the outer core of groups 1 to 12 and the filled d shell of groups 13 and 14. It isn't extrapolated to a complete basis.", "shared_terms": "Every method's value includes the same spin–orbit shift, from two-component X2C with Boettger's screening, in a split-valence basis, with 30% exact and 70% non-collinear Slater exchange, whose spin part is scaled where a transition metal's spin would otherwise change. In tests that scaling itself lowered a state by up to 0.14 eV (2% of an ionisation energy), and which states had it isn't recorded. The shift can also miss much of a degenerate level's lowering, which matters most in small radicals of heavy metals. Adiabatic values and thresholds are for 0 K, with the same unscaled zero-point energies. Vertical ones have none. An affinity is positive where the anion lies below the neutral.", "neutrals_whose_search_was_refined_in_PBE0-D3(BJ)_in_dft": ["HfCl2", "HfCl"]}, "checks_against_measurements": ["On 24 measured vertical ionisation energies of transition metals' compounds (d⁰ and d¹⁰ halides and oxides, metallocenes and two carbonyls), ωB97M-V is off by a mean of 0.22 eV (2.3%), which passes the limit of 5% that was set beforehand, as do its trends. It had no case like this one, so this counts as unchecked.", "On 23 measured adiabatic ionisation energies of transition metals' compounds (small oxides, carbonyls, Cp compounds and three monofluorides), ωB97M-V is off by a mean of 0.22 eV (2.9%), which passes the limit of 5% that was set beforehand, as do its trends. It had no case like this one, so this counts as unchecked.", "On 36 measured adiabatic electron affinities of transition metals' compounds (mostly oxides and carbonyls, with only two halides), ωB97M-V is off by a mean of 0.20 eV (9.8%), which passes the limit of 12% that was set beforehand, as do its trends. It had no case like this one, so this counts as unchecked.", "On 14 measured vertical detachment energies (two thirds of them of metal halides' closed-shell anions), ωB97M-V is off by a mean of 0.13 eV (2.7%), but that is too few to judge. It gave no value for 1 more. Its mean signed error is -2.0%, and its largest is 0.22 eV. Its differences between related molecules are 17% off, and 5 of the 5 that are clearly not zero have the right sign. The other methods' mean errors are PBE0-D3(BJ) 11.1% on 14, r²SCAN-D4 15.0% on 14, B2GP-PLYP-D3(BJ) 5.4% on 14, CCSD(T) 1.2% on 14.", "On 16 measured thresholds of dissociative ionisation (of halomethanes, three hydrides and three carbonyls), ωB97M-V is off by a mean of 0.25 eV (2.1%), which passes the limit of 3% that was set beforehand, as do its trends. It had no case like this one, so this counts as unchecked.", "Vertical affinities and the other thresholds have no check of their own."], "check_of_the_search": "120 of these molecules, of up to 25 atoms, were drawn at random and calculated again from other starts, with twice the search. Of 63 main-group ones, 59 kept their ionisation energies and adiabatic affinity within 0.05 eV (about 0.5% of an ionisation energy), and in 1 a value changed by over 0.2 eV or only one search found the ion. Of 57 with a transition metal, 54 kept their ionisation energies and adiabatic affinity within 0.05 eV (about 0.5% of an ionisation energy), and in none a value changed by over 0.2 eV or only one search found the ion.", "check_in_a_second_code": "Psi4 1.11 repeated ωB97M-V's single points for 56 small molecules drawn at random, from its own first guess and with no search for the electronic state. Of 99 adiabatic ionisation energies and affinities, 88 agree within 0.02 eV (about 0.2% of an ionisation energy, or 1% of an affinity), and 9 differ by over 0.1 eV. In 8 of those Psi4's total energies are the higher, as they would be if it stopped in a higher state. The median difference is 0.3 meV. ", "doubts": ["Some of these results are doubtful; see the notes after them."], "ionisation": {"vertical_ionisation_energy": {"eV": {"ωB97M-V": 8.28, "PBE0-D3(BJ)": 8.09, "r²SCAN-D4": 8.15, "B2GP-PLYP-D3(BJ)": 8.03, "CCSD(T)": 8.15}, "agreement": "They agree on its sign, and span 0.25 eV (3% of ωB97M-V's).", "of_which_eV": {"spin–orbit": 0.08}}, "adiabatic_ionisation_energy": {"eV": {"ωB97M-V": 7.66, "PBE0-D3(BJ)": 7.4, "r²SCAN-D4": 7.34, "B2GP-PLYP-D3(BJ)": 7.46, "CCSD(T)": 7.61}, "agreement": "They agree on its sign, and span 0.32 eV (4% of ωB97M-V's).", "of_which_eV": {"zero-point": 0.01, "spin–orbit": 0.04}}, "the_ion's_relaxation_from_the_neutral's_structure_in_ωB97M-V_eV": -0.59, "the_orbital_that_is_emptied_in_ωB97M-V": {"percent_on": {"Hf 6s": 58, "Hf 5d": 37, "beyond the free atoms' filled and partly filled shells": 4}, "rms_radius_Å": 1.7, "note": "One of the two states is a broken-symmetry singlet, which can make this orbital too local.", "without_that_electron_it_is_a": "doublet"}}, "attachment": {"vertical_electron_affinity": {"eV": {"ωB97M-V": 1.16, "PBE0-D3(BJ)": 1.22, "r²SCAN-D4": 1.19, "B2GP-PLYP-D3(BJ)": 1.27, "CCSD(T)": 1.24}, "agreement": "They agree on its sign, and span 0.11 eV (9% of ωB97M-V's).", "of_which_eV": {"spin–orbit": 0.05}}, "adiabatic_electron_affinity": {"eV": {"ωB97M-V": 1.25, "PBE0-D3(BJ)": 1.28, "r²SCAN-D4": 1.24, "B2GP-PLYP-D3(BJ)": 1.35, "CCSD(T)": 1.35}, "agreement": "They agree on its sign, and span 0.11 eV (9% of ωB97M-V's).", "of_which_eV": {"zero-point": 0.0, "spin–orbit": 0.05}}, "anion's_vertical_detachment_energy": {"eV": {"ωB97M-V": 1.38, "PBE0-D3(BJ)": 1.41, "r²SCAN-D4": 1.35, "B2GP-PLYP-D3(BJ)": 1.47, "CCSD(T)": 1.47}, "agreement": "They agree on its sign, and span 0.12 eV (9% of ωB97M-V's).", "of_which_eV": {"spin–orbit": 0.05}}, "the_ion's_relaxation_from_the_neutral's_structure_in_ωB97M-V_eV": -0.09, "the_extra_electron's_orbital_in_the_relaxed_anion_in_ωB97M-V": {"percent_on": {"Hf 5d": 90, "Hf 6s": 4, "beyond the free atoms' filled and partly filled shells": 6}, "rms_radius_Å": 1.5, "note": "One of the two states is a broken-symmetry singlet, which can make this orbital too local.", "without_that_electron_it_is_a": "singlet"}}, "breaking": {"a_threshold_is": "The least energy that an electron has to bring, for two parts at rest in their lowest forms. An ion can appear later than that, since no barrier or rate of breaking is calculated, and attachment happens only at the molecule's resonances, which aren't calculated either. A negative threshold means that the step gives out energy. To break a bond into neutrals or an ion pair, an electron usually has to excite the molecule first, which can take several eV more than the energy given. Only the breaks that are listed were calculated, and another, such as one within a ligand or the loss of H2 or HX, may need less.", "breaks": [{"parts": [{"species": "HfCl", "name": "hafnium monochloride", "spins": {"HfCl": "doublet", "HfCl⁺": "singlet", "HfCl⁻": "triplet"}, "in_ωB97M-V_eV": {"adiabatic ionisation energy": 6.98, "adiabatic electron affinity": 0.33}}, {"species": "Cl", "name": "chlorine atom", "spins": {"Cl": "doublet", "Cl⁺": "triplet", "Cl⁻": "singlet"}, "in_ωB97M-V_eV": {"adiabatic ionisation energy": 12.99, "adiabatic electron affinity": 3.59}}], "thresholds": [{"bond dissociation energy at 0 K": "HfCl2 → HfCl + Cl", "eV": {"ωB97M-V": 5.26, "PBE0-D3(BJ)": 5.25, "r²SCAN-D4": 5.4, "B2GP-PLYP-D3(BJ)": 5.24, "CCSD(T)": 5.16}, "agreement": "They agree on its sign, and span 0.24 eV (5% of ωB97M-V's).", "of_which_eV": {"zero-point": -0.02, "spin–orbit": -0.19}}, {"dissociative ionisation": "e⁻ + HfCl2 → HfCl⁺ + Cl + 2 e⁻", "eV": {"ωB97M-V": 12.24, "PBE0-D3(BJ)": 12.17, "r²SCAN-D4": 12.23, "B2GP-PLYP-D3(BJ)": 12.21, "CCSD(T)": 12.23}, "agreement": "They agree on its sign, and span 0.07 eV (1% of ωB97M-V's).", "of_which_eV": {"zero-point": -0.02, "spin–orbit": -0.08}, "dissociation_energy_of_HfCl2⁺_into_these_in_ωB97M-V_eV": 4.58}, {"dissociative ionisation": "e⁻ + HfCl2 → HfCl + Cl⁺ + 2 e⁻", "eV": {"ωB97M-V": 18.25, "PBE0-D3(BJ)": 18.23, "r²SCAN-D4": 18.43, "B2GP-PLYP-D3(BJ)": 18.13, "CCSD(T)": 18.06}, "agreement": "They agree on its sign, and span 0.37 eV (2% of ωB97M-V's).", "of_which_eV": {"zero-point": -0.02, "spin–orbit": -0.17}, "dissociation_energy_of_HfCl2⁺_into_these_in_ωB97M-V_eV": 10.58}, {"dissociative attachment": "e⁻ + HfCl2 → HfCl⁻ + Cl", "eV": {"ωB97M-V": 4.93, "PBE0-D3(BJ)": 4.74, "r²SCAN-D4": 4.8, "B2GP-PLYP-D3(BJ)": 4.88, "CCSD(T)": 4.78}, "agreement": "They agree on its sign, and span 0.19 eV (4% of ωB97M-V's).", "of_which_eV": {"zero-point": -0.03, "spin–orbit": -0.05}, "dissociation_energy_of_HfCl2⁻_into_these_in_ωB97M-V_eV": 6.19}, {"dissociative attachment": "e⁻ + HfCl2 → HfCl + Cl⁻", "eV": {"ωB97M-V": 1.67, "PBE0-D3(BJ)": 1.73, "r²SCAN-D4": 1.83, "B2GP-PLYP-D3(BJ)": 1.73, "CCSD(T)": 1.63}, "agreement": "They agree on its sign, and span 0.20 eV (12% of ωB97M-V's).", "of_which_eV": {"zero-point": -0.02, "spin–orbit": -0.15}, "dissociation_energy_of_HfCl2⁻_into_these_in_ωB97M-V_eV": 2.93}, {"ion pair": "e⁻ + HfCl2 → HfCl⁺ + Cl⁻ + e⁻", "eV": {"ωB97M-V": 8.66, "PBE0-D3(BJ)": 8.65, "r²SCAN-D4": 8.66, "B2GP-PLYP-D3(BJ)": 8.71, "CCSD(T)": 8.71}, "agreement": "They agree on its sign, and span 0.06 eV (1% of ωB97M-V's).", "of_which_eV": {"zero-point": -0.02, "spin–orbit": -0.04}}]}], "notes": ["In ωB97M-V the lowest dissociative ionisation here is e⁻ + HfCl2 → HfCl⁺ + Cl + 2 e⁻, at 12.24 eV. It's the lowest in the other methods too.", "In ωB97M-V the lowest dissociative attachment here is e⁻ + HfCl2 → HfCl + Cl⁻, at 1.67 eV. It's the lowest in the other methods too."]}, "structures": [{"species": "HfCl2", "spin": "singlet", "⟨S²⟩_in_ωB97M-V": 0.14, "spins_relaxed": ["singlet", "triplet"], "electronic_energies_of_other_low_spins_over_this_one_eV": {"triplet": {"ωB97M-V": 0.58, "PBE0-D3(BJ)": 0.29, "r²SCAN-D4": 0.2, "B2GP-PLYP-D3(BJ)": 0.38}}, "in_ωB97X-D3(BJ)": {"parts": [{"part": "Hf", "count": 1, "Hirshfeld_charge_e": 0.45, "Hirshfeld_spin": 0.0}, {"part": "Cl", "count": 2, "distances_Å": {"Hf–Cl": 2.325}, "Hirshfeld_charge_e": -0.22, "Hirshfeld_spin": 0.0}], "angles_degrees": {"Cl–Hf–Cl": [166]}, "zero_point_energy_eV": 0.049, "harmonic_wavenumbers_cm⁻¹": "24 369 389", "atoms_Å": "Hf 0.000 0.000 0.000; Cl 2.238 -0.137 0.616; Cl -2.035 0.442 -1.034"}}, {"species": "HfCl2⁺", "spin": "doublet", "⟨S²⟩_in_ωB97M-V": 0.75, "starts_relaxed": {"by the learned potential": 16, "by DFT": 6}, "in_ωB97X-D3(BJ)": {"parts": [{"part": "Hf", "count": 1, "Hirshfeld_charge_e": 1.05, "Hirshfeld_spin": 0.97}, {"part": "Cl", "count": 2, "distances_Å": {"Hf–Cl": 2.238}, "Hirshfeld_charge_e": -0.02, "Hirshfeld_spin": 0.01}], "angles_degrees": {"Cl–Hf–Cl": [111]}, "zero_point_energy_eV": 0.062, "harmonic_wavenumbers_cm⁻¹": "100 453 455", "atoms_Å": "Hf 0.000 0.000 0.000; Cl 1.661 0.906 1.196; Cl -1.740 1.399 -0.163"}}, {"species": "HfCl2⁻", "spin": "doublet", "⟨S²⟩_in_ωB97M-V": 0.76, "spins_relaxed": ["doublet", "quartet"], "starts_relaxed": {"by the learned potential": 32, "by DFT": 8}, "in_ωB97X-D3(BJ)": {"parts": [{"part": "Hf", "count": 1, "Hirshfeld_charge_e": -0.25, "Hirshfeld_spin": 0.98}, {"part": "Cl", "count": 2, "distances_Å": {"Hf–Cl": 2.412}, "Hirshfeld_charge_e": -0.38, "Hirshfeld_spin": 0.01}], "angles_degrees": {"Cl–Hf–Cl": [180]}, "zero_point_energy_eV": 0.045, "harmonic_wavenumbers_cm⁻¹": "45 46 307 321", "atoms_Å": "Hf 0.000 0.000 0.000; Cl 2.240 -0.251 0.859; Cl -2.240 0.251 -0.859"}}], "notes_on_the_results": {"doubts": ["In the reference determinant of CCSD(T), HfCl2 is a mixture of spins (⟨S²⟩ is 0.51, against 0.00 for a pure singlet), which makes CCSD(T) and B2GP-PLYP-D3(BJ) less sure.", "In the reference determinant of B2GP-PLYP-D3(BJ), HfCl is a mixture of spins (⟨S²⟩ is 0.90, against 0.75 for a pure doublet), which makes B2GP-PLYP-D3(BJ) less sure.", "In ωB97M-V, HfCl⁺ is a mixture of spins (⟨S²⟩ is 0.39, against 0.00 for a pure singlet), and no energy is corrected for that.", "In ωB97M-V, HfCl2 at the anion's structure is a mixture of spins (⟨S²⟩ is 0.24, against 0.00 for a pure singlet), and no energy is corrected for that."]}, "run_times": ["ωB97X-D3(BJ) relaxations of a neutral species, with its vibrations, and its single points in four functionals and with spin–orbit coupling, and its ions at that structure, its Hartree–Fock orbitals and its dipole in small fields, in PySCF, 3 runs (1 to 3 atoms): 20 to 482 s each on 4 vCPUs (AMD EPYC).", "CCSD(T) in a quadruple-zeta basis, in PySCF, 3 runs (3 atoms): 225 to 742 s each on 8 vCPUs (AMD EPYC).", "search over the ions' shapes, conformers and spins, with the learned potential OrbMol-v2 (3 atoms): 21 s on 4 vCPUs (AMD EPYC).", "ωB97X-D3(BJ) relaxations of a cation, with its vibrations, and its single points in four functionals and with spin–orbit coupling, in PySCF, 3 runs (1 to 3 atoms): 14 to 264 s each on 4 vCPUs (AMD EPYC).", "ωB97X-D3(BJ) relaxations of an anion, with its vibrations, and its single points in four functionals and with spin–orbit coupling, in PySCF, 3 runs (1 to 3 atoms): 13 to 401 s each on 4 vCPUs (AMD EPYC).", "CCSD(T) in a quadruple-zeta basis, in PySCF, 6 runs (1 to 2 atoms): 6 to 240 s each on 4 vCPUs (AMD EPYC, Intel Xeon).", "a repeat of two charges' ωB97M-V single points, for the orbital between them, in PySCF, 3 runs (3 atoms): 89 to 95 s each on 4 vCPUs (AMD EPYC)."]}